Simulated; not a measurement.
{"formula": "Li2BaSnTe4", "space_group": "I-42m", "property": "Bader charges", "method": {"name": "r²SCAN+rVV10, with Bader's analysis of the density", "program": "our DFT code", "known_error": "In our tests on over 100 crystals, our DFT code's and VASP's mean charges of an element differed by 0.01 e in the median, and by about 0.3 e at most, in perchlorates, where our DFT code's match a calculation with all the electrons."}, "notes": ["A Bader charge is not an oxidation state: in a salt it's usually smaller, and in an alloy it also counts how the atoms share the space.", "Our own script averages the atoms' charges, and gives any maximum of the density on a bond between two like atoms of a non-metal or metalloid to those atoms.", "The values leave out spin–orbit coupling.", "The remaining notes are on the crystal's structure and ground state.", "Without spin–orbit coupling, a narrow gap in r²SCAN+rVV10 of a compound of Sb, Te, Hg or Tl can be too wide as well as too narrow."], "values": {"mean_charges_e": {"Li": 0.89, "Ba": 1.44, "Sn": 0.83, "Te": -1.01}, "mean_basin_volumes_Å3": {"Li": 4.5, "Ba": 29.2, "Sn": 23.6, "Te": 50.9}}, "structure": {"cell": {"a": 7.72, "c": 8.914}, "sites": [["Li", "4d", 0, 0.5, 0.25], ["Ba", "2a", 0, 0, 0], ["Sn", "2b", 0, 0, 0.5], ["Te", "8i", 0.2065, 0.2065, 0.3238]], "relaxed_in": "r²SCAN+rVV10", "starting_structure": "a calculated one, made by putting other elements into a structure from the Materials Project or the Crystallography Open Database and relaxing it with the learned potential PET-OMat"}, "ground_state": {"method": "r²SCAN+rVV10", "program": "our DFT code", "energy_above_hull_meV_per_atom": 2, "magnetic_order": "none"}, "run_times": {"this_property": ["Our DFT code, r²SCAN+rVV10 single point with Bader charges (8 atoms, 192 k-points): 42 s on 4 vCPUs (Intel Xeon)."]}}